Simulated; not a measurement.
{"formula": "Na2CaPuO4", "space_group": "P2/m", "property": "magnetic ground state among collinear orders", "method": {"name": "r²SCAN+U (U = 1 eV on Pu)", "program": "dft", "known_error": "Our tests don't give its error for the magnetic order of a compound of Np or Pu, and it can choose the wrong order, or give one to a crystal that really has none."}, "notes": ["The moments are spins alone, and a site's is that within a sphere whose radius is about 0.4 of its atom's shortest bond.", "A label such as O1 counts that element's sites, in the structure's order.", "The values with spin–orbit coupling rest on a further run, with no atom moved and the spins started along c. All the others leave it out. A small change in an actinide's spin doesn't show that the coupling matters little.", "The moments on plutonium are the spins alone, without the orbital moment, which opposes the spin and is usually as large or larger. The real moments on plutonium, and their order, may be quite different, or they may vanish.", "With spin–orbit coupling a gap in r²SCAN+U is usually too narrow, so it needn't be nearer the real one than the gap without."], "caution": "Some of these results are doubtful; see the notes after them.", "structure": {"cell": {"a": 5.803, "b": 3.47, "c": 5.897, "beta": 109.15}, "sites": [["Na", "1a", 0, 0, 0], ["Na", "1f", 0, 0.5, 0.5], ["Ca", "1e", 0.5, 0.5, 0], ["Pu", "1g", 0.5, 0, 0.5], ["O", "2m", 0.2874, 0, 0.7425], ["O", "2n", 0.2816, 0.5, 0.2734]], "relaxed_in": "r²SCAN+U (U = 1 eV on Pu)", "starting_structure": "a calculated one from the Alexandria database"}, "values": {"magnetic_order": "antiferromagnetic", "kind_of_order_is_decided_in_this_method": true, "net_moment_μB_per_formula_unit": 0.0, "site_moments_μB": {"Pu": [3.52, -3.52], "O1": [0.05, -0.05]}, "with_spin_orbit": {"sizes_of_spin_moments_μB": {"Pu": 3.37}}, "without_it_on_the_same_k_points": {"sizes_of_spin_moments_μB": {"Pu": 3.52}}, "list_of_orders": [{"order": "the ground state's order (spins opposed in all of the Pu–Pu pairs at 3.48 Å, all at 5.80 Å and all at 5.89 Å)", "energy_meV_per_magnetic_atom": -13.2}, {"order": "spins opposed in all of the Pu–Pu pairs at 3.48 Å, none at 5.80 Å and all at 5.89 Å", "energy_meV_per_magnetic_atom": -13.0}, {"order": "spins opposed in all of the Pu–Pu pairs at 3.48 Å, all at 5.80 Å and none at 5.89 Å", "energy_meV_per_magnetic_atom": -13.0}, {"order": "spins opposed in all of the Pu–Pu pairs at 3.48 Å, none at 5.80 Å and none at 5.89 Å", "energy_meV_per_magnetic_atom": -12.8}, {"order": "parallel spins", "energy_meV_per_magnetic_atom": 0}]}, "ground_state": {"method": "r²SCAN+U", "program": "dft", "energy_above_hull_meV_per_atom": 4}, "notes_on_the_results": {"notes": ["By their coarse meshes of k-points, the list's energies can be several meV off.", "Spins are opposed in all of the Pu–Pu pairs at 3.47 Å. The spins form alternating (1 1 −1) layers, 2.8 Å apart.", "This is the lowest state found from nine collinear starts. The list's distances and energies, per Pu, are from rougher runs with fewer k-points, on the structure relaxed from parallel spins. With the two compared states relaxed and with the full k-points, this state lies 13.4 meV per Pu below parallel spins. The list leaves out further states, from −6.1 up.", "The electrons with a U may settle in several states, and this is the lowest that a search found in this cell."]}}